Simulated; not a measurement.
{"material": "amorphous SiO₂/largely crystalline HfO₂ with an oxide layer of 75% Nb and 25% Te", "family": "dipole layers between amorphous silica and largely crystalline hafnia", "design": {"dopant": "Te", "codopant": "Nb", "share": 75}, "added_cations_1e14_per_cm2": {"Nb": 5.44, "Te": 1.81}, "method": "Learned potentials made this structure. NEP89 quenched the two films, and PET-MAD relaxed them, and then, with every mass set to 25 u, melted the middle of the stack at 5000 K, held it at 3200 K for 4.5 ps, cooled it to 1400 K in 9 ps and then to 100 K, and relaxed it. r²SCAN at 500 eV (PAW, Γ point, dipole correction) then relaxed it for up to 12 steps, towards 0.12 eV/Å. Atoms tagged 0 stayed where the potentials put them, and those tagged 2 moved as one body. The undoped stacks' and crystalline oxides' values were calculated beforehand in the DFT code, with the same PAW files. A threshold shift is the vacuum step of a blank, which is the same stack with a layer of HfO₂, less this stack's.", "check_against_measurements": "This method missed its check: for six elements, differences between mean shifts were 0.32 V off, where 0.25 was allowed and predicting no change gives 0.44. That supports a large change's direction, and not its size. The other quantities are unchecked. No measured shift was compared for Nb. No measured shift was compared for Te.", "limits": "There is no silicon channel, gate metal or fixed charge, and the layer was put at the interface by hand. The potentials have no explicit long-range electrostatics. PET-MAD's energies favour large dipoles more than r²SCAN's do, so it probably exaggerates differences between layers. The slab's free faces can set its gap. The melt's height is fixed by an assumed volume for each oxide, which the added thickness mostly repeats.", "note": "This is one small glass. Its step scatters from glass to glass by 0.6 to 1.2 V, depending on the layer, so only the mean of many is a prediction. A state's shares are as the DFT code divides it among the atoms, and another division would give other shares.", "zero_of_the_shifts": "The blank only adds HfO₂ to HfO₂, which should shift nothing, yet its vacuum step lies 0.26 ± 0.05 V from that of the stack with no layer, for an unknown cause. So the zero of these shifts is unsure by about that much, and those from the blank were mostly more negative than the measured ones.", "threshold_shift_of_all_cells_V": {"mean": -0.487, "standard_error": 0.064, "cells": 126, "mean_from_the_stack_with_no_layer": -0.21}, "r2SCAN": {"vacuum_step_hafnia_less_silica_eV": -0.763, "slab_gap_eV": 3.031, "highest_filled_state_shares": {"O": 0.93, "Si": 0.0, "Hf": 0.01, "Te": 0.0, "Nb": 0.05}, "lowest_empty_state_shares": {"O": 0.32, "Si": 0.03, "Hf": 0.01, "Te": 0.0, "Nb": 0.64}, "threshold_shift_V": -1.181, "largest_force_left_eV_per_angstrom": 0.117, "dopants": {"Nb": {"effective_coordination_number": 4.62, "oxygen_bond_angstrom": 1.918, "share_of_its_oxygens_on_Si": 0.29, "share_of_its_oxygens_on_Hf": 0.5}, "Te": {"effective_coordination_number": 3.46, "oxygen_bond_angstrom": 1.924, "share_of_its_oxygens_on_Si": 0.5, "share_of_its_oxygens_on_Hf": 0.33}}, "Si_O_Si_bridges": 42, "oxygens_on_one_Si": 12, "O_O_bonds": 0}, "structure_from_the_learned_potentials": {"cell_angstrom": [10.5, 10.5, 30.0], "elements": "O O O O O Si Si O Si Si Si Si O O O O O O Si O O O Si O Si Si O Si Si O O O O O O Si O O O O Si O O O O Si Si Si O O O Si Si Si O O O O O O O Si O O O Si O O Si Si O O Hf Hf O Hf Hf O Hf O O O O O Hf O O O O Hf O O Hf Hf Hf Hf Hf O Hf O O Hf Hf O O O O O O O O Hf O O Hf O Hf O O O O O Hf O O Hf O O O O O Hf O O O O Hf O Hf O O O Hf O O O O Te Nb O O O O Te Nb Nb O Nb O O Nb O O O O O Nb O O O O", "tags": "111000101010110100111100010011000101110011101011010100111101110001110000212121122211121111122121111122212111222222222221211111122122211121121222111111111111111111111111111", "positions_angstrom": [[7.716, 0.664, 10.194], [9.968, 6.728, 10.841], [7.246, 2.914, 16.284], [3.056, 2.138, 5.36], [9.836, 2.84, 7.652], [6.588, 8.017, 8.609], [1.536, 8.389, 13.651], [6.633, 6.939, 7.405], [2.775, 8.256, 9.39], [5.746, 5.693, 6.917], [5.364, 3.283, 11.372], [9.728, 3.36, 6.098], [9.501, 9.361, 10.433], [2.403, 1.691, 14.011], [7.892, 8.933, 8.454], [1.441, 2.643, 11.863], [4.562, 0.267, 6.527], [6.863, 2.815, 7.592], [6.156, 6.246, 11.311], [10.14, 4.06, 10.46], [6.783, 2.682, 11.888], [6.345, 7.212, 9.998], [1.737, 2.535, 6.193], [1.404, 1.349, 7.269], [3.181, 6.99, 6.772], [0.358, 5.482, 10.21], [0.522, 5.616, 8.601], [4.098, 9.515, 7.393], [0.078, 8.267, 10.882], [2.899, 0.411, 11.664], [2.936, 9.624, 8.545], [5.341, 8.984, 8.282], [10.031, 4.957, 6.223], [1.214, 8.137, 9.742], [1.696, 6.51, 6.371], [0.08, 2.598, 10.999], [3.562, 8.409, 10.796], [7.636, 4.861, 14.498], [3.284, 7.019, 8.407], [5.412, 4.876, 8.278], [2.745, 1.842, 12.401], [0.49, 1.649, 9.764], [2.273, 4.392, 13.825], [1.871, 3.975, 6.962], [5.217, 4.909, 11.298], [6.883, 3.196, 5.998], [0.185, 3.934, 17.277], [1.392, 5.403, 12.896], [3.531, 8.483, 6.271], [0.357, 2.812, 16.078], [0.426, 2.668, 5.237], [3.682, 9.513, 11.98], [5.512, 3.273, 8.392], [0.095, 1.511, 8.225], [10.358, 4.918, 13.155], [7.62, 5.542, 11.544], [1.646, 5.469, 11.269], [7.577, 0.395, 12.88], [6.562, 4.777, 5.868], [4.101, 2.706, 12.206], [9.325, 2.022, 11.813], [8.623, 10.12, 9.297], [9.449, 0.382, 8.127], [4.343, 6.039, 6.192], [8.344, 2.953, 5.39], [7.817, 1.428, 11.678], [5.317, 2.724, 9.865], [5.781, 7.21, 12.548], [0.892, 5.282, 7.063], [4.426, 1.811, 6.15], [4.299, 2.592, 7.573], [5.72, 2.302, 5.302], [7.439, 1.786, 24.333], [0.479, 2.727, 20.638], [2.186, 0.643, 24.752], [9.124, 5.472, 19.387], [3.938, 1.793, 24.332], [2.217, 9.358, 21.117], [0.622, 7.684, 20.718], [2.183, 5.897, 24.76], [0.435, 3.046, 22.754], [9.186, 8.336, 24.701], [0.332, 1.015, 19.423], [7.464, 9.256, 19.15], [3.897, 2.997, 20.608], [5.69, 0.643, 24.756], [5.704, 4.689, 17.177], [5.675, 6.879, 20.909], [0.67, 8.918, 19.194], [7.425, 2.801, 20.626], [9.131, 9.475, 21.066], [0.433, 5.572, 22.945], [3.934, 7.047, 24.33], [5.797, 0.162, 19.374], [9.186, 9.704, 23.223], [5.66, 5.463, 19.341], [7.435, 7.953, 20.697], [5.694, 4.226, 21.045], [5.339, 2.599, 16.804], [9.427, 10.079, 17.776], [9.184, 5.895, 24.763], [0.435, 1.789, 24.333], [5.687, 9.708, 23.227], [4.264, 6.92, 18.775], [5.686, 5.899, 24.759], [3.999, 9.65, 19.178], [3.828, 4.381, 19.123], [2.107, 3.994, 21.158], [7.438, 0.321, 22.935], [5.685, 3.085, 24.707], [9.187, 3.081, 24.715], [2.185, 9.71, 23.224], [2.182, 8.338, 24.696], [0.435, 8.298, 22.743], [7.436, 7.044, 24.332], [0.435, 0.325, 22.937], [9.185, 4.454, 23.24], [7.445, 3.044, 22.754], [5.682, 8.339, 24.702], [5.761, 9.446, 21.081], [3.936, 8.299, 22.744], [7.37, 6.629, 19.063], [2.436, 5.954, 18.587], [2.477, 6.849, 20.581], [0.587, 5.984, 19.442], [2.084, 10.412, 19.285], [7.23, 6.747, 16.418], [7.44, 8.293, 22.746], [3.935, 5.571, 22.947], [4.798, 1.682, 18.391], [3.939, 0.325, 22.939], [5.686, 4.459, 23.237], [2.188, 3.084, 24.707], [5.636, 1.678, 20.781], [9.225, 4.223, 21.056], [7.432, 4.137, 19.088], [0.434, 7.046, 24.329], [1.697, 10.245, 17.292], [4.05, 8.11, 20.576], [9.184, 0.638, 24.753], [9.186, 6.898, 20.881], [7.438, 5.571, 22.946], [2.183, 4.457, 23.236], [3.938, 3.046, 22.75], [3.563, 3.17, 16.09], [9.145, 1.711, 20.969], [7.561, 1.29, 19.117], [6.872, 9.021, 12.684], [9.104, 0.176, 19.536], [10.442, 3.541, 18.822], [1.74, 7.412, 17.317], [9.509, 7.429, 18.014], [1.6, 4.686, 17.056], [5.025, 9.677, 15.701], [0.516, 8.801, 16.974], [7.468, 4.783, 16.394], [9.174, 8.662, 15.873], [8.053, 8.266, 17.228], [5.133, 1.018, 15.483], [6.473, 9.049, 14.555], [8.614, 5.696, 13.12], [8.668, 7.395, 13.479], [6.182, 9.585, 17.175], [1.663, 6.784, 13.627], [0.638, 8.738, 12.317], [5.222, 9.928, 12.227], [2.038, 3.137, 15.187], [1.058, 8.911, 15.059], [2.455, 1.653, 20.303], [3.049, 8.953, 13.356], [9.319, 4.852, 17.08]]}, "structure_after_r2SCAN": {"cell_angstrom": [10.5, 10.5, 30.0], "elements": "O O O O O Si Si O Si Si Si Si O O O O O O Si O O O Si O Si Si O Si Si O O O O O O Si O O O O Si O O O O Si Si Si O O O Si Si Si O O O O O O O Si O O O Si O O Si Si O O Hf Hf O Hf Hf O Hf O O O O O Hf O O O O Hf O O Hf Hf Hf Hf Hf O Hf O O Hf Hf O O O O O O O O Hf O O Hf O Hf O O O O O Hf O O Hf O O O O O Hf O O O O Hf O Hf O O O Hf O O O O Te Nb O O O O Te Nb Nb O Nb O O Nb O O O O O Nb O O O O", "tags": "111000101010110100111100010011000101110011101011010100111101110001110000212121122211121111122121111122212111222222222221211111122122211121121222111111111111111111111111111", "positions_angstrom": [[7.84, 0.618, 10.251], [10.151, 6.659, 10.952], [7.709, 2.746, 15.971], [3.056, 2.138, 5.36], [9.836, 2.84, 7.652], [6.588, 8.017, 8.609], [1.906, 8.311, 13.539], [6.633, 6.939, 7.405], [2.831, 8.254, 9.397], [5.746, 5.693, 6.917], [5.523, 3.258, 11.367], [9.728, 3.36, 6.098], [9.594, 9.274, 10.415], [2.666, 1.614, 13.943], [7.892, 8.933, 8.454], [1.589, 2.599, 11.835], [4.562, 0.267, 6.527], [6.863, 2.815, 7.592], [6.297, 6.223, 11.299], [10.242, 4.04, 10.528], [6.926, 2.636, 11.888], [6.378, 7.204, 9.983], [1.737, 2.535, 6.193], [1.404, 1.349, 7.269], [3.181, 6.99, 6.772], [0.504, 5.428, 10.21], [0.522, 5.616, 8.601], [4.098, 9.515, 7.393], [0.199, 8.234, 10.935], [3.102, 0.443, 11.5], [2.936, 9.624, 8.545], [5.341, 8.984, 8.282], [10.031, 4.957, 6.223], [1.288, 8.085, 9.764], [1.696, 6.51, 6.371], [0.197, 2.562, 11.029], [3.671, 8.408, 10.762], [8.077, 4.814, 14.313], [3.284, 7.019, 8.407], [5.412, 4.876, 8.278], [2.92, 1.815, 12.341], [0.528, 1.641, 9.751], [2.599, 4.335, 13.727], [1.871, 3.975, 6.962], [5.376, 4.88, 11.311], [6.883, 3.196, 5.998], [0.654, 3.661, 17.175], [1.777, 5.362, 12.764], [3.531, 8.483, 6.271], [0.819, 2.577, 15.965], [0.426, 2.668, 5.237], [3.9, 9.572, 11.871], [5.512, 3.273, 8.392], [0.095, 1.511, 8.225], [10.727, 5.083, 13.15], [7.783, 5.556, 11.439], [1.888, 5.344, 11.106], [7.75, 0.323, 12.92], [6.562, 4.777, 5.868], [4.26, 2.7, 12.189], [9.466, 1.981, 11.868], [8.684, 10.072, 9.314], [9.449, 0.382, 8.127], [4.343, 6.039, 6.192], [8.344, 2.953, 5.39], [7.96, 1.378, 11.735], [5.416, 2.706, 9.86], [5.936, 7.196, 12.526], [0.892, 5.282, 7.063], [4.426, 1.811, 6.15], [4.299, 2.592, 7.573], [5.72, 2.302, 5.302], [8.018, 1.414, 24.26], [1.036, 2.436, 20.56], [2.765, 0.271, 24.679], [9.669, 5.122, 19.336], [4.517, 1.421, 24.26], [2.793, 9.006, 21.036], [1.157, 7.36, 20.643], [2.762, 5.524, 24.687], [1.014, 2.674, 22.681], [9.765, 7.964, 24.629], [0.934, 0.755, 19.347], [8.043, 8.917, 19.036], [4.466, 2.689, 20.544], [6.27, 0.27, 24.683], [6.284, 4.453, 17.118], [6.24, 6.538, 20.831], [1.076, 8.707, 19.207], [7.982, 2.42, 20.559], [9.672, 9.124, 21.007], [1.012, 5.2, 22.873], [4.513, 6.674, 24.257], [6.377, -0.159, 19.241], [9.766, 9.332, 23.151], [6.228, 5.127, 19.276], [7.99, 7.625, 20.606], [6.254, 3.878, 20.98], [5.85, 2.39, 16.633], [10.005, 9.868, 17.659], [9.763, 5.522, 24.69], [1.014, 1.417, 24.26], [6.266, 9.335, 23.154], [4.834, 6.606, 18.704], [6.265, 5.526, 24.687], [4.561, 9.34, 19.096], [4.394, 4.053, 19.023], [2.673, 3.675, 21.073], [8.017, -0.051, 22.862], [6.264, 2.713, 24.634], [9.766, 2.709, 24.643], [2.764, 9.338, 23.151], [2.762, 7.966, 24.623], [1.014, 7.926, 22.67], [8.015, 6.671, 24.259], [1.014, -0.048, 22.865], [9.764, 4.081, 23.168], [8.024, 2.672, 22.681], [6.261, 7.967, 24.629], [6.348, 9.104, 20.98], [4.516, 7.926, 22.671], [7.946, 6.281, 18.982], [2.996, 5.67, 18.516], [3.024, 6.535, 20.464], [1.115, 5.692, 19.333], [2.643, 10.091, 19.252], [7.712, 6.534, 16.317], [8.02, 7.921, 22.673], [4.514, 5.199, 22.874], [5.46, 1.36, 18.183], [4.518, -0.048, 22.867], [6.265, 4.087, 23.165], [2.767, 2.712, 24.635], [6.174, 1.344, 20.647], [9.835, 3.865, 20.983], [7.988, 3.777, 19.068], [1.013, 6.673, 24.257], [2.263, 9.913, 17.262], [4.627, 7.787, 20.491], [9.764, 0.266, 24.681], [9.739, 6.556, 20.802], [8.017, 5.198, 22.873], [2.762, 4.085, 23.164], [4.517, 2.674, 22.678], [4.136, 3.082, 15.858], [9.736, 1.354, 20.899], [8.168, 0.924, 19.079], [7.051, 8.972, 12.595], [9.746, -0.168, 19.478], [10.972, 3.25, 18.718], [2.275, 7.169, 17.34], [10.06, 7.217, 17.83], [2.088, 4.41, 16.93], [5.379, 9.483, 15.729], [1.012, 8.538, 16.934], [7.977, 4.599, 16.215], [9.572, 8.539, 15.73], [8.562, 8.049, 17.099], [5.514, 0.784, 15.368], [6.679, 8.887, 14.453], [8.937, 5.747, 12.924], [8.842, 7.432, 13.346], [6.678, 9.392, 17.073], [2.304, 6.774, 13.263], [0.829, 8.707, 12.341], [5.459, 9.925, 12.034], [2.497, 3.096, 15.131], [1.469, 8.548, 15.03], [3.078, 1.324, 20.202], [3.303, 9.118, 13.296], [9.8, 4.6, 16.998]]}, "run_times": ["melt and quench of 2 cells with the learned potential PET-MAD, 64 runs (171 atoms): 3,088 to 7,959 s each on 4 vCPUs (AMD EPYC, Intel Xeon).", "r²SCAN relaxation, 128 runs (171 atoms): 127 to 1,144 s each on 16 vCPUs (AMD EPYC, Intel Xeon).", "HSE06 single point, 4 runs (171 atoms): 452 to 833 s each on 16 vCPUs (AMD EPYC, Intel Xeon)."]}